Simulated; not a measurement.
{"material": "amorphous As₁₆Se₅₃Te₃₁", "family": "selector and phase-change alloys", "design": {"base": "Se", "second": "Te", "second_percent": 31, "third": "As", "third_percent": 16, "fourth": null, "fourth_percent": 0}, "nominal_atomic_percent": {"As": 16.0, "Se": 53.0, "Te": 31.0}, "method": "One cell of this glass. A learned potential (a NEP) made a melt of about 100 atoms at 1400 K. The DFT code then cooled it on r²SCAN+rVV10's own forces, from 1200 to 300 K at 14 K/ps under 0.3 GPa, at Γ, with large-core PAW datasets, a cutoff of 300 eV, a smearing of 0.15 eV, steps of 10 fs and a loose convergence of the electrons. It then relaxed the atoms and the volume at 0 K, with its usual datasets. One cell's values scatter about the glass's. The load was chosen to bring six trial glasses near their measured densities when a learned potential cooled them. So fast a quench leaves more disorder than a real glass has, and the composition may really crystallise or unmix. The DFT code calculated the cells in r²SCAN+rVV10 at Γ, without spin. A cell counts as relaxed if no force is over 0.15 eV/Å. A learned potential proposes how the ions follow a strain or a field, and directions in which it slides are pinned. That can leave one cell's modulus a fifth too high. The moduli are Voigt's averages, an upper bound. Neighbours are counted within 0.4 Å of the sum of their covalent radii but not across four-membered rings, and their means are over the atoms. The mean bond length averages each kind of bond's median. The formation energy is from the elements' crystals, in the same build and at the same cutoff but on their own k-meshes, with no correction. The electrons' responses are plain r²SCAN's. ε∞ and the Born charges are by perturbation theory, on a shifted 2×2×2 mesh. The spectrum is the DFT code's, of independent electrons on a 2×2×2 mesh, with the empty bands raised by HSE06's shift. Tauc's line is fitted where α is 100,000 to 400,000 per cm. The index is at 1550 nm, from that spectrum alone. The index leaves out the defects' absorption, below the Tauc gap or under 0.25 eV in r²SCAN. From that cut up to the foot of the range of Tauc's fit, or to 0.2 eV above the cut if that is higher, ε₂ is capped by a curve of Tauc's form, (1 − cut/E)², which is scaled to meet the spectrum there, so that ε₂ falls to zero with no step. That shape is a choice. The cut, and the share of ε₂ that the cap keeps, are the whole glass's. A nearly gapless cell's index can be a fifth from the others'. In plain r²SCAN this cell's gap is 1.05 eV at Γ, but 0.98 eV on the spectrum's mesh, so a gap at Γ overstates its band gap.", "check_against_measurements": "None of these values has been checked against measurements.", "atoms_in_the_cell": {"As": 16, "Se": 53, "Te": 31}, "density_g_per_cm3": 4.887, "youngs_modulus_gpa": null, "mean_coordination": 2.2, "mean_bond_length_angstrom": 2.512, "formation_energy_ev_per_atom": 0.039, "static_dielectric_constant": 13.869, "refractive_index": 3.18, "tauc_gap_ev": null, "bulk_modulus_gpa": null, "shear_modulus_gpa": null, "electronic_dielectric_constant": 10.072, "hse06_gap_between_levels_at_gamma_ev": 1.477, "failures": [], "structure_relaxed_by_dft": {"cubic_cell_side_angstrom": 14.695, "positions_angstrom": {"As": [[8.955, 14.177, 0.012], [2.531, 14.245, 7.77], [3.688, 3.962, 3.134], [0.82, 11.252, 6.596], [5.968, 0.945, 3.33], [12.07, 12.51, 14.25], [3.582, 2.87, 6.612], [9.751, 12.056, 11.564], [5.827, 11.292, 4.299], [11.55, 6.213, 13.629], [9.047, 0.287, 7.751], [4.352, 7.933, 12.335], [10.028, 9.088, 13.324], [3.977, 6.851, 1.855], [11.676, 6.038, 2.426], [8.782, 10.698, 5.251]], "Se": [[8.596, 11.038, 13.435], [8.17, 11.582, 9.683], [13.671, 1.402, 4.168], [7.131, 12.251, 6.053], [11.565, 13.616, 9.601], [14.533, 10.574, 10.459], [1.056, 13.611, 9.522], [8.032, 0.731, 4.545], [9.518, 10.19, 8.408], [5.831, 3.288, 3.945], [6.846, 12.54, 2.452], [8.232, 5.466, 12.433], [3.907, 12.748, 4.486], [10.665, 1.499, 6.335], [12.629, 13.149, 1.915], [10.087, 0.755, 9.858], [11.591, 3.767, 13.891], [4.337, 9.224, 1.992], [2.792, 12.234, 14.606], [13.004, 7.0, 0.668], [6.125, 9.256, 0.448], [1.575, 6.791, 1.48], [4.082, 6.188, 4.14], [11.215, 10.077, 11.447], [1.866, 1.847, 7.946], [12.679, 2.298, 2.176], [10.541, 11.479, 6.695], [3.296, 5.129, 7.502], [0.043, 10.3, 2.815], [5.392, 9.875, 11.242], [13.54, 5.371, 3.867], [7.574, 2.226, 7.541], [1.047, 13.586, 5.828], [2.163, 2.971, 4.697], [13.146, 6.833, 11.867], [10.996, 8.135, 3.422], [5.28, 6.265, 10.839], [4.848, 0.032, 5.307], [0.159, 12.613, 2.163], [2.084, 10.06, 14.089], [7.63, 14.172, 12.665], [0.496, 7.449, 12.853], [14.102, 12.831, 13.108], [7.605, 3.175, 9.728], [11.091, 14.646, 13.697], [14.585, 2.018, 11.788], [14.345, 4.882, 9.067], [6.026, 9.156, 7.378], [3.013, 7.014, 10.572], [6.785, 6.916, 7.492], [2.433, 9.836, 5.427], [8.259, 6.041, 1.612], [12.525, 8.199, 7.929]], "Te": [[2.907, 4.107, 13.959], [8.261, 8.744, 1.733], [9.297, 11.927, 2.882], [4.597, 1.914, 13.979], [7.622, 6.221, 5.202], [0.484, 7.284, 3.741], [5.519, 12.795, 13.815], [0.904, 5.714, 6.972], [0.876, 0.761, 0.365], [13.549, 13.905, 7.845], [13.511, 10.529, 5.042], [10.934, 6.843, 9.451], [14.382, 10.041, 13.041], [5.158, 2.696, 10.403], [10.337, 6.633, 5.48], [10.476, 4.526, 8.059], [12.889, 3.031, 8.066], [12.05, 14.379, 5.084], [12.282, 3.065, 11.55], [9.548, 2.228, 3.069], [3.632, 13.612, 12.016], [0.217, 3.258, 1.322], [8.168, 7.947, 11.828], [3.485, 8.916, 7.617], [5.241, 14.683, 9.893], [0.098, 8.464, 9.103], [3.563, 11.259, 10.203], [6.696, 5.412, 14.475], [8.248, 1.936, 0.694], [1.622, 3.896, 11.522], [3.368, 0.687, 1.473]]}}, "notes_on_the_results": {"why_null": "Values of tauc_gap_ev that aren't known to be sound are left out. Values of youngs_modulus_gpa, bulk_modulus_gpa and shear_modulus_gpa that aren't known to be sound are left out."}, "run_times": ["melt and quench on a learned NEP in LAMMPS, and an anneal on PET-MAD-S 1.6, of which only 4 hot melts are used here, 6 runs (100 atoms): 678 to 1,324 s each on 4 vCPUs (AMD EPYC, Intel Xeon).", "r²SCAN+rVV10 dynamics in the DFT code, for one of a quench's four stages, 16 runs (100 atoms): 183 to 283 s each on one H100.", "r²SCAN+rVV10 relaxation, 4 runs (100 atoms): 399 to 1,202 s each on 8 vCPUs (Intel Xeon).", "r²SCAN optical spectrum and HSE06 levels in the DFT code, 4 runs (100 atoms): 125 to 209 s each on 16 vCPUs (AMD EPYC, Intel Xeon).", "r²SCAN+rVV10 elastic constants in the DFT code, with the ions' moves proposed by the learned potential PET-MAD-S 1.6, 3 runs (100 atoms): 270 to 361 s each on 16 vCPUs (AMD EPYC).", "r²SCAN response to a field in the DFT code, 4 runs (100 atoms): 22 to 25 s each on one H100.", "r²SCAN+rVV10 force constants in the DFT code, along moves proposed by the learned potential PET-MAD-S 1.6, 4 runs (100 atoms): 169 to 227 s each on 16 vCPUs (AMD EPYC).", "elastic constants in the DFT code, with no result: 357 s on 16 vCPUs (AMD EPYC)."]}